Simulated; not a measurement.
{"formula": "Cr2B3", "space_group": "Cmcm", "property": "a calculation that gave no result", "of": {"calculation": "a search for hops in a learned potential", "settings": {"ion": "B", "by": "interstitial"}}, "method": {"name": "a search for hops in a learned potential, for the crystal as relaxed in r²SCAN", "program": "UPET 0.3.1, and the DFT code"}, "notes": ["The remaining notes are on the crystal's structure and ground state.", "r²SCAN puts the magnetic metals Cr, Fe and Co too low in energy beside many of their compounds, so one that has been made can seem unstable, most of all where that element is among its competing phases.", "r²SCAN can give a metal moments that are too large, or that the real one lacks, and can choose the wrong order."], "caution": "The crystal's structure or ground state is in some doubt; see the notes after the results.", "structure": {"cell": {"a": 3.012, "b": 18.014, "c": 2.935}, "sites": [["Cr", "4c", 0, 0.0731, 0.25], ["Cr", "4c", 0, 0.7964, 0.25], ["B", "4c", 0, 0.3813, 0.25], ["B", "4c", 0, 0.4762, 0.25], ["B", "4c", 0, 0.6722, 0.25]], "relaxed_in": "r²SCAN", "starting_structure": "a measured one from the Crystallography Open Database"}, "ground_state": {"method": "r²SCAN", "program": "dft", "energy_above_hull_meV_per_atom": 12, "magnetic_order": "antiferromagnetic"}, "notes_on_the_results": {"notes": ["No barrier is given for interstitial B, since the search in the learned potential failed to reach the saddle of a hop that may decide the barrier. So DFT had no sound path to calculate. The search ran in the learned potential PET-OMat, in a supercell of 120 atoms that repeats every 9.0 Å, with the crystal's lattice held. The interstitial and its saddles were then relaxed again in a cell of 240 atoms (10.1 Å), whose energies are given. The interstitial can rest in several forms. Form A is at (0.50, 0.74, 0.25), with 2 B at 1.79 Å and 4 Cr at 1.86 to 2.01 Å. Form B, which is 0.78 eV higher, is a pair of B atoms 1.64 Å apart that share one B2 site. Form C, which is 0.79 eV higher, is at (0.20, 0.02, 0.75), with 4 B at 1.64 to 1.82 Å, 1 more B at 1.93 Å and 3 Cr at 2.07 Å. Energies are counted from the interstitial's lowest form. The interstitial's lowest hops are one from form A to form A, in which 2 atoms move together, by 1.89 and 1.89 Å, with its saddle at 1.12 eV; one from form B to form B, in which 3 atoms move together, by 1.37, 0.85 and 0.79 Å, at 1.27 eV; one from form B to form B, in which 3 atoms move together, by 1.71, 0.85 and 0.79 Å, at 1.56 eV; one from form B to form B, in which 3 atoms move together, by 2.16, 0.79 and 0.79 Å, at 1.56 eV; one from form C to form C, in which 2 atoms move together, by 2.70 and 0.91 Å, at 1.56 eV. Of 40 candidate hops, 13 were followed to a saddle, and 1 of those proved to be several hops in a row. As the potential relaxes them, without DFT, the hops that it followed to a saddle cross the crystal along a at 1.12 eV, which is at best an upper limit. That figure doesn't count as a value. Halfway along, and roughly relaxed by the potential in the smaller cell, one hop whose saddle wasn't reached lies at 0.86 eV. The search broke down there, so that is no result. Its band had its highest image at 18.77 eV when given up, which is no result either. Every barrier, place, length and energy here, but the perfect crystal's, comes from structures that the learned potential relaxed and DFT didn't. Fixed settings of the search for hops, unless a run says otherwise: BFGS relaxes the defect's forms to 0.015 eV/Å or for 150 steps, whichever comes first. Each hop is first relaxed halfway along, in up to 5 of the roomiest ways past the atoms in between. Only hops that may bear on a barrier, and a few more, get a band, by one of those ways. Another way gets one only if its middle lies below that band's top, so a lower way can be missed. A band starts with 5 to 9 images between its ends, and has springs of 1 eV/Å² and the improved tangent. FIRE moves it to 0.3 eV/Å or for 25 steps, and then, with its top image climbing and looser limits for the others, to 0.04 eV/Å or for 80 steps. A band that passes a resting place is split there. A top image that hasn't settled is then moved on its own, by BFGS. A hop is given up if its ends relax to other places, if over 0.12 eV/Å is left on its top image, or if an atom jumps over 2.2 Å between images. In a larger cell BFGS relaxes each form and saddle to 0.01 eV/Å or for 110 steps, with a saddle kept from moving along its band. Any band still running 120 minutes into the search is stopped, and so is any relaxation at 180 minutes. Within one search, any second potential only recalculates the energies, with no atom moved, and its figures aren't given here.", "The remaining notes are on the crystal's structure and ground state.", "In its magnetic order, a distortion strains the crystal by up to 0.2% and shifts atoms by up to 0.01 Å, which is averaged out in the structure that is given."]}, "run_times": {"this_calculation": ["The learned potential PET-OMat, relaxations and nudged elastic bands for an interstitial's hops, then single points of the smaller cell in MACE-MPA-0 (121 atoms, at least 13 paths, minima and saddles relaxed again with 241 atoms): 2.0 h on 16 vCPUs (AMD EPYC)."]}}